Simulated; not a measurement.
{"material": "Mg₂Y on Si(001)", "family": "metallic compounds on silicon and germanium", "design": {"semiconductor": "Si", "face": "(001)", "contact": "Mg2Y"}, "name": "Mg₂Y on Si(001)", "semiconductor": "Si", "semiconductor_face": "(001)", "contact": "Mg2Y", "contact_structure": "relaxed from COD 1538856", "contact_space_group": "P6_3/mmc", "spin": "none, so any magnetic order is left out", "terminating_element": null, "segregated_element": null, "method": "Periodic cells of alternating semiconductor and contact, each with two interfaces and its own orientation of the contact, which takes the strain. The learned potential PET-MAD chose each cell's endings and arrangement. Our DFT code then relaxed all but the semiconductor's middle in r²SCAN (PAW, 480 eV). A barrier joins r²SCAN's Fermi level to the bulk's HSE06 band edges through the electrostatic potential in that middle, with spin–orbit coupling in the valence edge. It and the interface energy are means of the cell's two interfaces. The interface energy is against the bulk semiconductor and the strained contact, whose strain energy is the learned potential's, at the chemical potentials given, which are in the middle of any range that is left free, and against the pure element for any added atoms. That with no reservoir has each cell at the potentials that favour it least, of those that the two crystals allow. A relaxation has settled once its forces are under 0.12 eV/Å and the next step promises under 0.03 eV, or once they are under 0.35 eV/Å and two steps have gained under 0.03 eV.", "check_against_measurements": {"summary": "This method failed its comparison with measurements on such contacts. Against published barriers of 12 compound contacts on Si and Ge, half of them sputtered nitrides and most with one reading, it was 0.30 eV off (root mean square). The difference between two contacts was 0.36 eV off, which is worse than the 0.26 eV of predicting none, and had the right sign in only 7 of 18 pairs that differ by 0.2 eV or more. Three of the nitrides, including the worst miss, had an amorphous layer at the interface, which the calculation lacks, but it fails without them too. SiGe and interface energies are unchecked. So these values are this method's, and aren't known to be a real contact's.", "properties": {}}, "notes": ["every interface is clean and at 0 K; the search lets the outer 3 to 4 Å of each crystal mix, which for a reactive metal can take up most or all of the contact, as that may be only 11 Å thick", "the search is short and can miss the lowest arrangement, and the barriers have no image lowering or band bending", "the k-mesh is shifted to leave out the zone's centre, so states at a band's very edge aren't sampled; a negative barrier means that the Fermi level lies in the band, and its size is rough", "VASP supplied the band edges' small steps from the k-mesh to the true extrema, and the spin–orbit shift"], "caution": "Some of these results are doubtful; see the notes after them.", "electron_barrier_eV": 0.17, "hole_barrier_eV": 0.95, "hse06_band_gap_eV": 1.12, "interface_energy_J_per_m2": -0.55, "interface_energy_with_no_reservoir_J_per_m2": -0.42, "values_are": "means over the cells", "cells_without_a_result": 0, "barrier_standard_error_eV": 0.14, "barrier_standard_error_is": "from the 0.14 eV by which such a contact's cells usually scatter", "chemical_potentials_against_the_elements_eV": {"Si": 0.0, "Mg": -0.09, "Y": -0.18}, "cells": [{"contact_face": "(10-10)", "contact_strains_percent": [6.0, -6.5], "area_angstrom2": 118.4, "formula": "Mg34Si143Y27", "electron_barrier_eV": 0.17, "hole_barrier_eV": 0.95, "interface_energy_J_per_m2": -0.55, "rough_electron_barriers_at_the_semiconductors_upper_and_lower_faces_from_the_field_in_its_middle_eV": [0.24, 0.1], "k_mesh": [4, 4, 1], "largest_force_eV_per_angstrom": 0.082, "relaxation_settled": true, "thickest_mixed_layer_angstrom": 3.2, "contact_atoms": 61, "contact_atoms_over_3.6_angstrom_from_the_semiconductors": 23, "structure_from_the_learned_potential": {"lattice_angstrom": [[-7.693, 7.693, 0.0], [-3.846, -11.539, 0.0], [-0.138, 5.624, 37.134]], "species": ["Mg", "Mg", "Mg", "Mg", "Y", "Mg", "Y", "Y", "Mg", "Y", "Si", "Mg", "Si", "Y", "Y", "Mg", "Si", "Si", "Si", "Si", "Si", "Si", "Y", "Y", "Y", "Y", "Si", "Si", "Si", "Si", "Si", "Si", "Si", "Si", "Si", "Si", "Si", "Si", "Si", "Si", "Si", "Si", "Si", "Si", "Si", "Si", "Si", "Si", "Si", "Si", "Si", "Si", "Si", "Si", "Si", "Si", "Si", "Si", "Si", "Si", "Si", "Si", "Si", "Si", "Si", "Si", "Si", "Si", "Si", "Si", "Si", "Si", "Si", "Si", "Si", "Si", "Si", "Si", "Si", "Si", "Si", "Si", "Si", "Si", "Si", "Si", "Si", "Si", "Si", "Si", "Si", "Si", "Si", "Si", "Si", "Si", "Si", "Si", "Si", "Si", "Si", "Si", "Si", "Si", "Si", "Si", "Si", "Si", "Si", "Si", "Si", "Si", "Si", "Si", "Si", "Si", "Si", "Si", "Si", "Si", "Si", "Si", "Si", "Si", "Si", "Si", "Si", "Si", "Si", "Si", "Si", "Si", "Si", "Si", "Si", "Si", "Si", "Si", "Si", "Si", "Si", "Si", "Si", "Si", "Si", "Si", "Si", "Si", "Si", "Si", "Si", "Si", "Si", "Y", "Y", "Si", "Y", "Y", "Y", "Y", "Si", "Si", "Si", "Si", "Si", "Si", "Y", "Y", "Y", "Si", "Mg", "Mg", "Mg", "Mg", "Mg", "Mg", "Mg", "Mg", "Mg", "Mg", "Mg", "Mg", "Mg", "Mg", "Y", "Y", "Y", "Y", "Mg", "Mg", "Mg", "Mg", "Y", "Y", "Y", "Y", "Mg", "Mg", "Mg", "Mg", "Mg", "Mg", "Mg", "Mg"], "cartesian_positions_angstrom": [[-8.634, -0.934, -15.664], [-9.549, -3.998, -15.557], [-7.712, 1.863, -15.628], [-6.782, 4.901, -15.487], [-5.254, -0.088, -14.641], [-4.115, -3.362, -14.299], [-1.647, -0.79, -14.202], [-7.076, -5.691, -14.051], [-6.056, -8.895, -13.88], [-2.898, -6.361, -14.05], [-8.873, 3.925, -14.029], [-7.032, -2.381, -13.48], [-7.906, 0.139, -13.336], [-10.39, -2.266, -13.032], [-6.572, 2.69, -12.752], [-6.404, 5.951, -12.652], [-3.758, 0.924, -12.463], [-3.916, -1.528, -12.358], [-7.868, -7.553, -11.885], [-4.299, -7.732, -11.84], [-8.233, -3.979, -11.779], [-0.607, -0.158, -11.536], [-1.966, -3.567, -11.315], [-5.466, -3.826, -11.17], [-5.964, -0.06, -10.898], [-9.318, 0.076, -10.852], [-3.782, -5.848, -10.38], [-3.838, 2.114, -10.423], [-3.976, -9.656, -10.358], [-7.725, -5.807, -10.34], [-7.769, -2.174, -10.285], [-7.622, 5.764, -10.155], [-7.671, 2.23, -10.11], [-3.816, -1.784, -9.995], [-5.728, -5.787, -8.939], [-1.986, 1.947, -8.94], [-9.697, -2.021, -8.874], [-5.71, 2.022, -8.86], [-9.554, -5.758, -8.829], [-1.923, -5.712, -8.776], [-5.821, -2.021, -8.766], [-1.828, -1.89, -8.751], [-5.769, -7.696, -7.547], [-5.782, 0.022, -7.526], [-9.609, -0.039, -7.513], [-5.765, -3.933, -7.455], [-1.926, 0.072, -7.491], [-5.714, 3.882, -7.446], [-9.633, -3.868, -7.452], [-1.947, -3.816, -7.415], [-3.853, -7.693, -6.154], [-3.861, -3.85, -6.086], [-3.852, -0.002, -6.142], [-7.701, -3.848, -6.114], [-7.694, 0.002, -6.138], [-7.672, 3.839, -6.117], [-3.864, -11.53, -6.109], [-3.802, 3.855, -6.11], [-3.846, -5.77, -4.76], [-3.846, -1.923, -4.76], [-3.846, 1.923, -4.76], [-7.693, -1.923, -4.76], [-7.693, 1.923, -4.76], [-7.693, 5.77, -4.76], [-3.846, -9.616, -4.76], [-7.693, -5.77, -4.76], [-9.616, -1.923, -3.4], [-1.923, -5.77, -3.4], [-1.923, -1.923, -3.4], [-5.77, -5.77, -3.4], [-5.77, -1.923, -3.4], [-5.77, 1.923, -3.4], [-9.616, -5.77, -3.4], [-5.77, -9.616, -3.4], [-9.616, 0.0, -2.04], [-1.923, -3.846, -2.04], [-1.923, 0.0, -2.04], [-5.77, -3.846, -2.04], [-5.77, 0.0, -2.04], [-5.77, 3.846, -2.04], [-9.616, -3.846, -2.04], [-5.77, -7.693, -2.04], [-7.693, -3.846, -0.68], [-7.693, 0.0, -0.68], [-7.693, 3.846, -0.68], [-3.846, -7.693, -0.68], [-3.846, -3.846, -0.68], [-3.846, 0.0, -0.68], [-3.846, 3.846, -0.68], [-3.846, -11.539, -0.68], [-7.693, -1.923, 0.68], [-7.693, 1.923, 0.68], [-7.693, 5.77, 0.68], [-3.846, -5.77, 0.68], [-3.846, -1.923, 0.68], [-3.846, 1.923, 0.68], [-7.693, -5.77, 0.68], [-3.846, -9.616, 0.68], [-5.77, -5.77, 2.04], [-5.77, -1.923, 2.04], [-5.77, 1.923, 2.04], [-9.616, -1.923, 2.04], [-9.616, 1.923, 2.04], [-1.923, -1.923, 2.04], [-5.77, -9.616, 2.04], [-5.77, 5.77, 2.04], [-5.77, -3.846, 3.4], [-5.77, 0.0, 3.4], [-5.77, 3.846, 3.4], [-9.616, 0.0, 3.4], [-1.923, -3.846, 3.4], [-1.923, 0.0, 3.4], [-5.77, -7.693, 3.4], [-9.616, -3.846, 3.4], [-3.846, -7.693, 4.76], [-3.846, -3.846, 4.76], [-3.846, 0.0, 4.76], [-7.693, -3.846, 4.76], [-7.693, 0.0, 4.76], [-7.693, 3.846, 4.76], [-3.846, -11.539, 4.76], [-7.693, -7.693, 4.76], [-3.877, -5.768, 6.114], [-3.791, -1.903, 6.133], [-3.904, 1.909, 6.12], [-7.62, -1.935, 6.078], [-7.705, 1.918, 6.124], [-7.692, 5.787, 6.175], [-3.878, -9.631, 6.09], [-7.69, -5.756, 6.149], [-9.577, -1.981, 7.32], [-5.826, -9.593, 7.441], [-9.645, 1.872, 7.446], [-5.699, -1.97, 7.469], [-5.766, -5.74, 7.527], [-9.602, -5.707, 7.54], [-5.812, 1.864, 7.532], [-1.92, -1.827, 7.59], [-2.048, -3.897, 8.786], [-9.723, -0.133, 8.706], [-5.742, 3.855, 8.834], [-5.727, -7.703, 8.814], [-5.882, -0.12, 8.858], [-9.554, -3.727, 8.868], [-5.656, -3.831, 8.942], [-1.956, 0.231, 9.004], [-7.77, 3.682, 10.022], [-7.642, -7.516, 10.163], [-3.716, -10.731, 10.133], [-3.842, -8.289, 10.158], [-7.635, -3.29, 10.216], [-7.88, -0.672, 10.087], [-3.748, -4.052, 10.445], [-1.564, -1.674, 10.958], [-5.981, 1.751, 11.074], [-3.359, 0.566, 11.424], [-5.28, -1.676, 11.281], [-9.47, 1.343, 11.383], [-5.411, -6.48, 11.846], [-9.197, -6.056, 12.136], [-3.532, 2.84, 12.19], [-8.052, 3.806, 12.302], [-11.006, -3.884, 12.281], [-6.841, -3.97, 12.373], [-6.98, 0.048, 13.121], [-3.204, -1.049, 13.254], [-8.948, -2.019, 13.002], [-3.2, -3.997, 13.545], [-5.196, -9.928, 13.62], [-3.179, -7.306, 13.737], [-0.614, -1.755, 13.944], [-7.287, 2.579, 14.367], [-4.746, 0.887, 14.44], [-5.843, -2.135, 14.522], [-3.916, 3.668, 14.728], [-7.137, -4.814, 14.793], [-5.011, -6.765, 15.568], [-2.988, -1.148, 15.881], [-5.904, 5.527, 15.737], [-7.749, -0.166, 15.716], [-2.965, -8.823, 16.179], [-0.991, -3.18, 16.537], [-0.16, -0.106, 16.485], [-2.183, -5.907, 16.306], [-8.181, -3.088, 17.388], [-6.139, 2.527, 17.432], [-4.669, -3.828, 17.366], [-2.611, 1.94, 17.319], [-7.316, -6.354, 17.432], [-5.407, -0.649, 17.491], [-3.396, -10.141, 18.922], [-1.646, -4.564, 18.968], [-2.445, -1.267, 19.095], [-4.314, -6.919, 18.998], [-6.502, 5.766, 18.998], [-8.425, -0.064, 19.067], [-4.04, 3.776, 19.982], [-5.988, -2.001, 20.195], [-6.801, -4.96, 20.071], [-4.796, 0.696, 20.165], [-2.016, 1.861, 20.563], [-3.976, -3.957, 20.96], [-6.822, 2.642, 20.726], [-8.785, -3.004, 20.949]]}, "structure_relaxed_in_r2scan": {"lattice_angstrom": [[-7.693, 7.693, 0.0], [-3.846, -11.539, 0.0], [-0.089, 5.611, 37.151]], "species": ["Mg", "Mg", "Mg", "Mg", "Y", "Mg", "Y", "Y", "Mg", "Y", "Si", "Mg", "Si", "Y", "Y", "Mg", "Si", "Si", "Si", "Si", "Si", "Si", "Y", "Y", "Y", "Y", "Si", "Si", "Si", "Si", "Si", "Si", "Si", "Si", "Si", "Si", "Si", "Si", "Si", "Si", "Si", "Si", "Si", "Si", "Si", "Si", "Si", "Si", "Si", "Si", "Si", "Si", "Si", "Si", "Si", "Si", "Si", "Si", "Si", "Si", "Si", "Si", "Si", "Si", "Si", "Si", "Si", "Si", "Si", "Si", "Si", "Si", "Si", "Si", "Si", "Si", "Si", "Si", "Si", "Si", "Si", "Si", "Si", "Si", "Si", "Si", "Si", "Si", "Si", "Si", "Si", "Si", "Si", "Si", "Si", "Si", "Si", "Si", "Si", "Si", "Si", "Si", "Si", "Si", "Si", "Si", "Si", "Si", "Si", "Si", "Si", "Si", "Si", "Si", "Si", "Si", "Si", "Si", "Si", "Si", "Si", "Si", "Si", "Si", "Si", "Si", "Si", "Si", "Si", "Si", "Si", "Si", "Si", "Si", "Si", "Si", "Si", "Si", "Si", "Si", "Si", "Si", "Si", "Si", "Si", "Si", "Si", "Si", "Si", "Si", "Si", "Si", "Si", "Y", "Y", "Si", "Y", "Y", "Y", "Y", "Si", "Si", "Si", "Si", "Si", "Si", "Y", "Y", "Y", "Si", "Mg", "Mg", "Mg", "Mg", "Mg", "Mg", "Mg", "Mg", "Mg", "Mg", "Mg", "Mg", "Mg", "Mg", "Y", "Y", "Y", "Y", "Mg", "Mg", "Mg", "Mg", "Y", "Y", "Y", "Y", "Mg", "Mg", "Mg", "Mg", "Mg", "Mg", "Mg", "Mg"], "cartesian_positions_angstrom": [[-8.687, -0.914, -15.633], [-9.557, -3.983, -15.56], [-7.759, 1.88, -15.588], [-6.828, 4.92, -15.486], [-5.266, -0.059, -14.637], [-4.153, -3.334, -14.304], [-1.685, -0.739, -14.193], [-7.107, -5.65, -13.934], [-6.102, -8.882, -13.894], [-2.946, -6.31, -13.98], [-8.919, 3.984, -14.027], [-7.063, -2.344, -13.456], [-7.944, 0.176, -13.338], [-10.465, -2.238, -13.058], [-6.646, 2.723, -12.734], [-6.432, 5.978, -12.67], [-3.81, 0.951, -12.449], [-3.954, -1.514, -12.373], [-7.896, -7.629, -11.889], [-4.334, -7.713, -11.815], [-8.294, -3.897, -11.727], [-0.618, -0.121, -11.529], [-1.982, -3.584, -11.301], [-5.474, -3.839, -11.151], [-5.96, -0.054, -10.88], [-9.296, 0.07, -10.837], [-3.77, -5.866, -10.382], [-3.814, 2.083, -10.386], [-3.932, -9.632, -10.366], [-7.715, -5.822, -10.409], [-7.733, -2.168, -10.213], [-7.647, 5.767, -10.198], [-7.662, 2.252, -10.088], [-3.816, -1.772, -10.008], [-5.739, -5.821, -8.953], [-1.941, 1.92, -8.942], [-9.687, -2.015, -8.842], [-5.699, 2.033, -8.85], [-9.559, -5.763, -8.891], [-1.903, -5.739, -8.753], [-5.799, -2.023, -8.726], [-1.836, -1.895, -8.768], [-5.764, -7.714, -7.546], [-5.781, 0.027, -7.519], [-9.604, -0.046, -7.479], [-5.764, -3.959, -7.456], [-1.91, 0.053, -7.489], [-5.716, 3.899, -7.46], [-9.628, -3.894, -7.467], [-1.947, -3.818, -7.426], [-3.855, -7.694, -6.147], [-3.86, -3.856, -6.091], [-3.846, -0.002, -6.146], [-7.702, -3.853, -6.119], [-7.689, 0.001, -6.129], [-7.673, 3.841, -6.124], [-3.856, -11.539, -6.11], [-3.807, 3.857, -6.119], [-3.846, -5.77, -4.76], [-3.846, -1.923, -4.76], [-3.846, 1.923, -4.76], [-7.693, -1.923, -4.76], [-7.693, 1.923, -4.76], [-7.693, 5.77, -4.76], [-3.846, -9.616, -4.76], [-7.693, -5.77, -4.76], [-9.616, -1.923, -3.4], [-1.923, -5.77, -3.4], [-1.923, -1.923, -3.4], [-5.77, -5.77, -3.4], [-5.77, -1.923, -3.4], [-5.77, 1.923, -3.4], [-9.616, -5.77, -3.4], [-5.77, -9.616, -3.4], [-9.616, 0.0, -2.04], [-1.923, -3.846, -2.04], [-1.923, 0.0, -2.04], [-5.77, -3.846, -2.04], [-5.77, 0.0, -2.04], [-5.77, 3.846, -2.04], [-9.616, -3.846, -2.04], [-5.77, -7.693, -2.04], [-7.693, -3.846, -0.68], [-7.693, 0.0, -0.68], [-7.693, 3.846, -0.68], [-3.846, -7.693, -0.68], [-3.846, -3.846, -0.68], [-3.846, 0.0, -0.68], [-3.846, 3.846, -0.68], [-3.846, -11.539, -0.68], [-7.693, -1.923, 0.68], [-7.693, 1.923, 0.68], [-7.693, 5.77, 0.68], [-3.846, -5.77, 0.68], [-3.846, -1.923, 0.68], [-3.846, 1.923, 0.68], [-7.693, -5.77, 0.68], [-3.846, -9.616, 0.68], [-5.77, -5.77, 2.04], [-5.77, -1.923, 2.04], [-5.77, 1.923, 2.04], [-9.616, -1.923, 2.04], [-9.616, 1.923, 2.04], [-1.923, -1.923, 2.04], [-5.77, -9.616, 2.04], [-5.77, 5.77, 2.04], [-5.77, -3.846, 3.4], [-5.77, 0.0, 3.4], [-5.77, 3.846, 3.4], [-9.616, 0.0, 3.4], [-1.923, -3.846, 3.4], [-1.923, 0.0, 3.4], [-5.77, -7.693, 3.4], [-9.616, -3.846, 3.4], [-3.846, -7.693, 4.76], [-3.846, -3.846, 4.76], [-3.846, 0.0, 4.76], [-7.693, -3.846, 4.76], [-7.693, 0.0, 4.76], [-7.693, 3.846, 4.76], [-3.846, -11.539, 4.76], [-7.693, -7.693, 4.76], [-3.881, -5.766, 6.113], [-3.793, -1.902, 6.127], [-3.912, 1.908, 6.118], [-7.62, -1.933, 6.073], [-7.701, 1.919, 6.127], [-7.705, 5.786, 6.174], [-3.891, -9.632, 6.092], [-7.693, -5.756, 6.148], [-9.585, -1.979, 7.304], [-5.843, -9.588, 7.447], [-9.649, 1.892, 7.44], [-5.701, -1.965, 7.454], [-5.771, -5.73, 7.528], [-9.612, -5.716, 7.532], [-5.813, 1.872, 7.538], [-1.927, -1.821, 7.591], [-2.051, -3.893, 8.798], [-9.735, -0.132, 8.68], [-5.747, 3.862, 8.848], [-5.763, -7.693, 8.813], [-5.839, -0.126, 8.856], [-9.565, -3.727, 8.851], [-5.644, -3.817, 8.942], [-1.996, 0.214, 8.992], [-7.77, 3.636, 10.031], [-7.662, -7.475, 10.192], [-3.746, -10.729, 10.103], [-3.853, -8.281, 10.119], [-7.635, -3.228, 10.188], [-7.878, -0.688, 10.048], [-3.746, -4.072, 10.456], [-1.539, -1.689, 10.948], [-5.955, 1.72, 11.098], [-3.321, 0.542, 11.456], [-5.25, -1.67, 11.284], [-9.463, 1.341, 11.353], [-5.391, -6.475, 11.853], [-9.207, -6.065, 12.189], [-3.511, 2.817, 12.179], [-8.049, 3.8, 12.312], [-10.983, -3.86, 12.254], [-6.838, -3.951, 12.365], [-6.919, 0.086, 13.213], [-3.19, -1.065, 13.256], [-8.917, -1.972, 12.949], [-3.174, -4.002, 13.504], [-5.168, -9.923, 13.61], [-3.103, -7.263, 13.771], [-0.606, -1.742, 13.939], [-7.253, 2.59, 14.38], [-4.682, 0.882, 14.492], [-5.807, -2.129, 14.543], [-3.896, 3.674, 14.708], [-7.182, -4.806, 14.786], [-4.995, -6.759, 15.557], [-2.969, -1.194, 15.891], [-5.907, 5.472, 15.739], [-7.772, -0.198, 15.738], [-2.969, -8.846, 16.176], [-0.968, -3.186, 16.554], [-0.139, -0.129, 16.493], [-2.204, -5.908, 16.298], [-8.181, -3.103, 17.416], [-6.126, 2.48, 17.434], [-4.668, -3.844, 17.371], [-2.576, 1.925, 17.295], [-7.287, -6.344, 17.44], [-5.401, -0.677, 17.516], [-3.384, -10.151, 18.915], [-1.646, -4.569, 18.972], [-2.45, -1.257, 19.133], [-4.3, -6.929, 19.029], [-6.503, 5.746, 18.995], [-8.42, -0.052, 19.062], [-4.03, 3.784, 19.998], [-5.988, -1.993, 20.222], [-6.802, -4.97, 20.088], [-4.827, 0.712, 20.177], [-2.021, 1.851, 20.594], [-3.985, -3.995, 20.963], [-6.829, 2.68, 20.732], [-8.771, -2.984, 20.946]]}}], "notes_on_the_results": {"notes": ["at electron barriers under 0.11 eV the Fermi level is inside r²SCAN's own conduction band, whose electrons may hold the barrier up", "in its cell the two crystals have mixed, so the interface isn't abrupt: the barrier there is that of the mixed layer found, and not of the contact's own crystal and face, and the interface energy includes the heat of that reaction, as far as this thin cell and short search let it go", "the search could add or remove atoms at the chemical potentials given, as if from a reservoir, and the interface energy includes what that gained; had the two crystals been their only source, with pure elements left over, the same cells would give −0.42 J/m², or less if those elements reacted in turn"]}, "run_times": ["structure search with the learned potential PET-MAD (204 atoms): 1,045 s on 16 vCPUs (AMD EPYC).", "r²SCAN relaxation in our DFT code (204 atoms): 224 s on 16 vCPUs (AMD EPYC).", "r²SCAN single point in our DFT code (204 atoms): 2,541 s on 16 vCPUs (AMD EPYC)."]}